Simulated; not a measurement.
{"formula": "V6ZnAl", "space_group": "Amm2", "property": "altermagnetism and spin splitting", "method": {"name": "r²SCAN", "program": "dft", "known_error": "Its classing of a given order agreed with a second analysis for all 137 antiferromagnets in our tests, so it is as sure as the calculated order and structure."}, "notes": ["In the calculated order, spins are opposed in all of the V3–V3 pairs at 2.85 Å and in all of the V4–V4 pairs at 2.87 Å. An element's sites are numbered as they come in the structure. The real crystal's pattern can be another.", "The remaining notes are on the crystal's structure and ground state.", "r²SCAN can give a metal moments that are too large, or that the real one lacks, and can choose the wrong order.", "r²SCAN's large moments on V made several metals' volumes over 5% too large in our tests."], "structure": {"cell": {"a": 4.276, "b": 5.962, "c": 8.775}, "sites": [["V", "2a", 0, 0, 0], ["V", "2b", 0.5, 0, 0.267], ["V", "4d", 0, 0.2608, 0.7492], ["V", "4e", 0.5, 0.2591, 0.5222], ["Zn", "2a", 0, 0, 0.4993], ["Al", "2b", 0.5, 0, 0.7733]], "relaxed_in": "r²SCAN", "starting_structure": "a calculated one from the Alexandria database"}, "values": {"is_altermagnet": false, "largest_spin_moment_within_a_sphere_μB": 1.59, "best_other_order_less_best_altermagnet_meV_per_magnetic_atom": -85}, "ground_state": {"method": "r²SCAN", "program": "dft", "energy_above_hull_meV_per_atom": 28, "magnetic_order": "antiferromagnetic"}, "notes_on_the_results": {"notes": ["It isn't an altermagnet, since a translation takes one spin's atoms to the other's, which makes the two spins' bands the same at every k-point. Of the orders that were searched, the best altermagnet lies 85 meV per magnetic atom higher. That compares the best order of each sort on the structure and k-points of the search's rougher runs, and so leaves out what each gains by relaxing."]}}